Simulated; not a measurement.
{"formula": "BaSrAl4O8", "space_group": "Imm2", "property": "Bader charges", "method": {"name": "r²SCAN, with Bader's analysis of the density", "program": "our DFT code", "known_error": "In our tests on over 100 crystals, our DFT code's and VASP's mean charges of an element differed by 0.01 e in the median, and by about 0.3 e at most, in perchlorates, where our DFT code's match a calculation with all the electrons."}, "notes": ["A Bader charge is not an oxidation state: in a salt it's usually smaller, and in an alloy it also counts how the atoms share the space.", "Our own script averages the atoms' charges, and gives any maximum of the density on a bond between two like atoms of a non-metal or metalloid to those atoms.", "The remaining notes are on the crystal's structure and ground state.", "The gap in r²SCAN is typically 20 to 30% too narrow, by our tests."], "values": {"mean_charges_e": {"Ba": 1.65, "Sr": 1.65, "Al": 2.56, "O": -1.69}, "mean_basin_volumes_Å3": {"Ba": 25.4, "Sr": 16.5, "Al": 3.5, "O": 17.2}}, "structure": {"cell": {"a": 8.35, "b": 9.113, "c": 5.086}, "sites": [["Ba", "2a", 0, 0, 0], ["Sr", "2b", 0, 0.5, 0.45], ["Al", "8e", 0.203, 0.3329, 0.9679], ["O", "4c", 0.2134, 0, 0.5761], ["O", "4d", 0, 0.3289, 0.052], ["O", "8e", 0.217, 0.3227, 0.623]], "relaxed_in": "r²SCAN", "starting_structure": "a calculated one, made by putting other elements into a structure from the Materials Project or the Crystallography Open Database and relaxing it with the learned potential PET-OMat"}, "ground_state": {"method": "r²SCAN", "program": "our DFT code", "energy_above_hull_meV_per_atom": 0, "magnetic_order": "none"}, "run_times": {"this_property": ["Our DFT code, r²SCAN single point with Bader charges (14 atoms, 256 k-points): 28 s on 4 vCPUs (AMD EPYC)."]}}